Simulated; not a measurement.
{"formula": "VN3S2Cl2", "space_group": "P-1", "property": "effective masses", "method": {"name": "r²SCAN+rVV10 without spin–orbit coupling or phonons, as the bare bands' conductivity masses, averaged over each edge's carriers at 300 K", "program": "The DFT code and BoltzTraP2 26.3.1"}, "notes": ["A carrier's mass is the harmonic mean over directions.", "The distance to the next band is the least at one k-point, among the states within 0.1 eV of the edge.", "Coordinates of k are in the reciprocal axes of the conventional cell."], "caution": "Some of these results are doubtful; see the notes after them.", "structure": {"cell": {"a": 5.635, "b": 7.306, "c": 7.791, "alpha": 91.24, "beta": 98.18, "gamma": 108.22}, "sites": [["V", "2i", 0.249, 0.0131, 0.1384], ["N", "2i", 0.0619, 0.3633, 0.6415], ["N", "2i", 0.0808, 0.1273, 0.891], ["N", "2i", 0.3506, 0.905, 0.3154], ["S", "2i", 0.2329, 0.307, 0.7961], ["S", "2i", 0.2329, 0.7333, 0.4293], ["Cl", "2i", 0.2602, 0.2908, 0.2748], ["Cl", "2i", 0.3339, 0.7932, 0.9363]], "relaxed_in": "r²SCAN+rVV10", "starting_structure": "a calculated one from the Materials Project"}, "values": {"electron_mass_mₑ": 9.2, "electron_masses_by_direction_mₑ": {"at 24° from a": 4.4, "at 12° from [101]": 16, "at 10° from the normal to the ac plane": 27}, "electron_density_of_states_mass_mₑ": 11, "effective_density_of_conduction_states_at_300_K_per_cm3": 9.3e+20, "conduction_bottom_at": "near k = (−0.53, 0.3, 0.27)", "distance_to_the_next_conduction_band_eV": 0.0, "hole_mass_mₑ": 4.0, "hole_masses_by_direction_mₑ": {"at 18° from b": 2.8, "at 14° from [111]": 3.5, "at 21° from [10−1]": 9.0}, "hole_density_of_states_mass_mₑ": 5.4, "effective_density_of_valence_states_at_300_K_per_cm3": 3.1e+20, "valence_top_at": "near k = (−0.21, 0.55, 0.18)", "distance_to_the_next_valence_band_eV": 0.21}, "ground_state": {"method": "r²SCAN+rVV10", "program": "dft", "energy_above_hull_meV_per_atom": 325, "magnetic_order": "none"}, "notes_on_the_results": {"notes": ["The gap of these bands, 0.91 eV, is well under HSE06's with spin–orbit coupling, 1.73, so their edges may be other states than the real ones, or have other shapes.", "The remaining notes are on the crystal's structure and ground state.", "Started from a learned potential's guess instead, DFT relaxes the crystal into another form, with space group P-1 and 18.10 Å³ per atom, which is 3 meV per atom lower.", "At its size, the gap in r²SCAN+rVV10 is typically 20 to 40% too narrow, by our tests, and can be under half the real one."], "on_the_method": {"known_error": "We have no test on bands as narrow as its electrons' and holes', whose masses depend strongly on the functional, and whose real carriers often hop as small polarons."}}, "run_times": {"this_property": ["r²SCAN+rVV10 single point with band energies, 6 runs (16 atoms, 80 k-points): from 11 s (bands at 2 k-points) to 33 s (bands at 282 k-points) on 16 vCPUs (Intel Xeon), summing to 2.0 min.", "BoltzTraP2, band interpolation and Boltzmann transport (16 atoms, 4 bands, 461 irreducible k-points): 7 s on 4 vCPUs (Intel Xeon).", "Together these used 33 vCPU-minutes."]}}